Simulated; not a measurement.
{"formula": "Ni4Mo4O17(O2)", "space_group": "P1", "property": "orbital make-up of the electronic states", "method": {"name": "r²SCAN+U (U = 2.4 eV on Ni and 2.7 eV on Mo), with Löwdin's projections of the states", "program": "our DFT code", "known_error": "In our tests on eleven compounds of Cr to Ni, VASP's U, which acts on other orbitals than our DFT code's, gave the d states 1 to 9 points more of the valence edge, in one made the lowest empty state another band's, and moved the d states' centre up by up to 0.4 eV and the anion's p down by up to 0.6 in the five where those were compared, while another choice of orbitals often changes a share by 10 to 60% of itself."}, "notes": ["Our DFT code projects the states on free atoms' orbitals, made orthogonal by Löwdin's method, and our own script averages over energy, so counts and shares are approximate.", "A shell's centre is the mean energy of the middle 80% of its filled states, over all its element's atoms, and its marks are the means around their 10% and 90% points. Its count includes its share of the bonds, so a formally empty shell has one too.", "What a shell has below the lowest energy that is counted, as in the 2s bands of N, O and F, is left out, so its count can be short.", "Energies are from the valence-band top, and states are counted down to −12 eV. A shell may have gaps between its marks, so its centre is a mean and needn't be a level. Weight in a distant band can pull a mark far out, and the centre too.", "The U lowers the filled states of the shell that it acts on and raises the empty ones, so these figures depend on its size.", "The shares of the highest filled and the lowest empty state are means over any states that are degenerate with them. Those within 0.3 eV can differ, since a flatter band nearby can outweigh that state.", "The rest of the states lies in shells that aren't named, such as most elements' outer s, or in no orbital, as between the atoms. Most metals' empty p shells aren't projected on, so their neighbours' counts and shares take in part of that weight.", "The remaining notes are on the crystal's structure and ground state.", "In our tests on oxides, the gap in r²SCAN with a U missed measured ones by 0.5 eV on average, and was about as often too wide as too narrow.", "r²SCAN+U can choose the wrong magnetic order, or give one to a crystal that really has none."], "caution": "The crystal's structure or ground state is in some doubt; see the notes after the results.", "values": {"filled_shells": {"Ni 3d": {"electrons_per_atom": 8.1, "centre_eV": -2.7, "lower_mark_eV": -5.5, "upper_mark_eV": -0.7}, "Mo 4d": {"electrons_per_atom": 3.4, "centre_eV": -4.1, "lower_mark_eV": -5.6, "upper_mark_eV": -2.1}, "O 2p": {"electrons_per_atom": 4.7, "centre_eV": -2.86, "lower_mark_eV": -5.7, "upper_mark_eV": -0.7}}, "shares_within_0.3_eV_of_the_valence_band_top_percent": {"O 2p": 72, "Ni 3d": 24, "Mo 4d": 2, "the rest": 3}, "shares_within_0.3_eV_of_the_conduction_band_bottom_percent": {"O 2p": 81, "Ni 3d": 17, "Mo 4d": 1, "the rest": 1}, "shares_of_the_highest_filled_state_percent": {"O 2p": 72, "Ni 3d": 24, "Mo 4d": 2, "the rest": 2}, "shares_of_the_lowest_empty_state_percent": {"O 2p": 80, "Ni 3d": 18, "Mo 4d": 1, "the rest": 1}}, "structure": {"cell": {"a": 6.813, "b": 6.866, "c": 9.24, "alpha": 76.84, "beta": 84.47, "gamma": 75.92}, "sites": [["Ni", "1a", 0, 0, 0], ["Ni", "1a", 0.0368, 0.1809, 0.2711], ["Ni", "1a", 0.3272, 0.4887, 0.6749], ["Ni", "1a", 0.3839, 0.667, 0.9422], ["Mo", "1a", 0.1929, 0.6354, 0.2873], ["Mo", "1a", 0.1983, 0.0296, 0.655], ["Mo", "1a", 0.4412, 0.1322, 0.0251], ["Mo", "1a", 0.9396, 0.5374, 0.9191], ["O", "1a", 0.0376, 0.4619, 0.296], ["O", "1a", 0.0313, 0.5244, 0.7381], ["O", "1a", 0.0538, 0.8998, 0.2223], ["O", "1a", 0.066, 0.7001, 0.9847], ["O", "1a", 0.1104, 0.0561, 0.4787], ["O", "1a", 0.2811, 0.6091, 0.4632], ["O", "1a", 0.3199, 0.9673, 0.9576], ["O", "1a", 0.3378, 0.1466, 0.2036], ["O", "1a", 0.3361, 0.7641, 0.7188], ["O", "1a", 0.3513, 0.2049, 0.6475], ["O", "1a", 0.3942, 0.3835, 0.9009], ["O", "1a", 0.4031, 0.5812, 0.1649], ["O", "1a", 0.6516, 0.4491, 0.6132], ["O", "1a", 0.6815, 0.6411, 0.9136], ["O", "1a", 0.7002, 0.03, 0.0348], ["O", "1a", 0.7064, 0.5857, 0.5243], ["O", "1a", 0.7717, 0.2132, 0.3097], ["O", "1a", 0.9898, 0.2836, 0.0397], ["O", "1a", 0.9869, 0.0832, 0.7767]], "relaxed_in": "r²SCAN+U (U = 2.4 eV on Ni and 2.7 eV on Mo)", "starting_structure": "a calculated one from the Alexandria database"}, "ground_state": {"method": "r²SCAN+U", "program": "our DFT code", "energy_above_hull_meV_per_atom": 79, "magnetic_order": "antiferromagnetic"}, "notes_on_the_results": {"notes": ["The remaining notes are on the crystal's structure and ground state.", "The crystal holds O₂ or O₃ units that are hardly reduced. They gain from oxygen's fitted energy without having reacted, so it looks more stable than it is."]}, "run_times": {"this_property": ["Our DFT code, r²SCAN+U single point with density of states (54 atoms, 48 k-points, 294-point k-mesh for the density of states, spin-polarised): 15 min on 16 vCPUs (AMD EPYC)."]}}